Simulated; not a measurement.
{"formula": "KMnClF2", "space_group": "P4/mmm", "property": "effective masses", "method": {"name": "r²SCAN+U without spin–orbit coupling or phonons, as the bare bands' conductivity masses, averaged over each edge's carriers at 300 K", "program": "The DFT code and BoltzTraP2 26.3.1"}, "notes": ["A carrier's mass is the harmonic mean over directions.", "The distance to the next band is the least at one k-point, among the states within 0.1 eV of the edge.", "The moments are held in their order, which a real crystal may have lost at 300 K. Another order, even of nearly the same energy, can halve or double a heavy mass.", "Values are capped at 50 mₑ. A heavier mass is only rough, and the interpolation's noise can make it far too light.", "These masses can depend strongly on the U, and with the same U two codes differed by a quarter in one of our tests. Real carriers in such a crystal may hop as small polarons, which are left out.", "The remaining notes are on the crystal's structure and ground state.", "In our tests on five chlorides and bromides, the gap in r²SCAN with a U was up to 1.5 eV too narrow. We have tested no fluoride, whose gap may be several eV too narrow.", "r²SCAN+U can choose the wrong magnetic order, or give one to a crystal that really has none."], "caution": "Some of these results are doubtful; see the notes after them.", "values": {"electron_mass_mₑ": 0.49, "electron_masses_by_direction_mₑ": {"in the ab plane": 0.56, "along c": 0.38}, "electron_density_of_states_mass_mₑ": 0.49, "effective_density_of_conduction_states_at_300_K_per_cm3": 8.5e+18, "distance_to_the_next_conduction_band_of_its_spin_eV": 0.89, "hole_mass_mₑ": 6.3, "hole_masses_by_direction_mₑ": {"in the ab plane": 4.2, "along c": "over 50"}, "hole_density_of_states_mass_mₑ": 15, "effective_density_of_valence_states_at_300_K_per_cm3": 1.5e+21, "distance_to_the_next_valence_band_of_its_spin_eV": 0.31}, "structure": {"cell": {"a": 4.244, "c": 5.086}, "sites": [["K", "1a", 0, 0, 0], ["Mn", "1d", 0.5, 0.5, 0.5], ["Cl", "1c", 0.5, 0.5, 0], ["F", "2e", 0, 0.5, 0.5]], "relaxed_in": "r²SCAN+U (U = 1.7 eV on Mn)", "starting_structure": "a calculated one from the Alexandria database"}, "ground_state": {"method": "r²SCAN+U", "program": "dft", "energy_above_hull_meV_per_atom": 65, "magnetic_order": "antiferromagnetic"}, "notes_on_the_results": {"notes": ["Holes: 4.23 mₑ in the ab plane and 390 along c, with a harmonic mean of 6.30. Their density-of-states mass, with all bands and valleys, is 15.1 mₑ. At the edge's own wavevector, the next band of its spin lies 0.39 eV lower. Among the states within 0.1 eV of the edge, that vertical distance falls to about 0.31 eV.", "The magnetic cell is twice as large as the crystal's primitive cell. That folds the bands, so the next band can be the same one, brought from another wavevector."], "on_the_method": {"known_error": "We have no test on magnets or on bands as narrow as its holes', whose masses depend strongly on the functional and the U, and whose real carriers often hop as small polarons."}}, "run_times": {"this_property": ["r²SCAN+U single point with band energies, 5 runs (10 atoms, 200 k-points, spin-polarised): from 11 s (bands at 38 k-points) to 19 s (bands at 192 k-points) on 16 vCPUs, summing to 70 s.", "r²SCAN+U single point with band energies (10 atoms, 200 k-points, bands at 3 k-points, spin-polarised): 16 s on 4 vCPUs (Intel Xeon).", "BoltzTraP2, band interpolation and Boltzmann transport (10 atoms, 6 bands, 264 irreducible k-points): 12 s on 4 vCPUs (AMD EPYC).", "Together these used 21 vCPU-minutes."]}}